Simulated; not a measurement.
{"formula": "HfIrGe", "space_group": "Pnma", "property": "orbital make-up of the electronic states", "method": {"name": "r²SCAN, with Löwdin's projections of the states", "program": "our DFT code", "known_error": "In our tests on 61 crystals, our DFT code and VASP agreed within 0.05 eV on a centre and 1 point on a share nine times in ten, but another choice of orbitals often changes a share by 10 to 60% of itself, and typically moves a centre by 0.1 eV, or by 0.3 for an early metal's d and 0.7 for a metal's p."}, "notes": ["Our DFT code projects the states on free atoms' orbitals, made orthogonal by Löwdin's method, and our own script averages over energy, so counts and shares are approximate.", "A shell's centre is the mean energy of the middle 80% of its filled states, over all its element's atoms, and its marks are the means around their 10% and 90% points. Its count includes its share of the bonds, so a formally empty shell has one too.", "Energies are from the Fermi level, and states are counted down to −12 eV, or −17 for Hf 5d, Ge 4s and Ge 4p. A shell may have gaps between its marks, so its centre is a mean and needn't be a level. Weight in a distant band can pull a mark far out, and the centre too.", "Densities of states are of both spins, and are converged to about 5%, except beside narrow peaks and in dips. Those at the Fermi level are averaged over about 0.1 eV, so beside a steep edge they take in its tail.", "The rest of the states lies in shells that aren't named, such as most elements' outer s, or in no orbital, as between the atoms. Most metals' empty p shells aren't projected on, so their neighbours' counts and shares take in part of that weight.", "These states are calculated without spin–orbit coupling, which would split Hf 5d and Ir 5d."], "values": {"filled_shells": {"Hf 5d": {"electrons_per_atom": 3.1, "centre_eV": -3.0, "lower_mark_eV": -7.7, "upper_mark_eV": -0.5}, "Ir 5d": {"electrons_per_atom": 8.0, "centre_eV": -3.5, "lower_mark_eV": -5.8, "upper_mark_eV": -1.5}, "Ge 4s": {"electrons_per_atom": 1.3, "centre_eV": -10.2, "lower_mark_eV": -11.5, "upper_mark_eV": -5.0}, "Ge 4p": {"electrons_per_atom": 3.0, "centre_eV": -4.43, "lower_mark_eV": -6.8, "upper_mark_eV": -1.3}}, "states_at_the_fermi_level_per_eV_per_atom": 0.58, "mean_states_per_eV_per_atom_in_ranges_from_the_fermi_level": {"−1.5 to 0 eV": 0.45, "−0.3 to 0 eV": 0.51, "0 to 0.3 eV": 0.53, "0 to 1.5 eV": 0.43}, "shares_at_the_fermi_level_percent": {"Hf 5d": 46, "Ir 5d": 35, "Ge 4p": 13, "Ge 4s": 1, "the rest": 5}, "states_at_the_fermi_level_per_eV_per_atom_of_its_element": {"Hf 5d": 0.81, "Ir 5d": 0.61, "Ge 4s": 0.014, "Ge 4p": 0.22}}, "structure": {"cell": {"a": 6.512, "b": 4.022, "c": 7.528}, "sites": [["Hf", "4c", 0.0219, 0.25, 0.1862], ["Ir", "4c", 0.1539, 0.25, 0.5649], ["Ge", "4c", 0.2687, 0.25, 0.8814]], "relaxed_in": "r²SCAN", "starting_structure": "a calculated one from the Materials Project"}, "ground_state": {"method": "r²SCAN", "program": "our DFT code", "energy_above_hull_meV_per_atom": 0, "magnetic_order": "none"}, "notes_on_the_results": {"notes": ["Within 1.5 eV of the Fermi level the density of states, per eV and atom and averaged over about 0.1 eV, is highest (0.75) at the lower end of that range. Within 1.5 eV of the Fermi level it is lowest (0.083) at +0.80 eV.", "The remaining notes are on the crystal's structure and ground state.", "An estimate puts this formula's other structure higher. It rests on a stored DFT result in our DFT code's r²SCAN."]}, "run_times": {"this_property": ["Our DFT code, r²SCAN single point with density of states (12 atoms, 270 k-points, 1,440-point k-mesh for the density of states): 54 s on 16 vCPUs (AMD EPYC)."]}}